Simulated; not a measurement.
{"formula": "SrZnO2", "space_group": "Pna2_1", "property": "Pockels effect", "method": {"name": "r²SCAN perturbation theory for χ⁽²⁾, the Raman tensors, the Born charges and the vibrations at Γ, in a clamped cell at 0 K and at low optical frequency", "program": "The DFT code, with our own scripts for combining those by Veithen, Gonze and Ghosez's formula", "known_error": "In our tests on ten bulk crystals with gaps over 1.5 eV in r²SCAN, a main entry was typically 16% from the measured one and 0.6 to 1.3 times it, but three or four times off against films of AlN and GaN, and other entries were rougher."}, "notes": ["r is in Voigt's notation, with x, y and z along a, b and c. Symmetry gives the entries that aren't listed, and all change sign in the inverted crystal.", "Each largest value is over all polarisations of the light and directions of the field. The field's sense, which isn't given, is the one that makes r positive, and its parts' signs follow that.", "A field E changes the refractive index n by −n³rE/2.", "r²SCAN can make the gap of an oxide of Zn far too narrow and the electrons' response too large, as in our tests it made ZnO's d₃₃ three times what Zu et al. (arXiv:2304.14532) measured.", "The remaining notes are on the crystal's structure and ground state.", "The gap of an oxide of Zn, Cd, In or tetravalent Sn in r²SCAN is often half the real one."], "structure": {"cell": {"a": 6.274, "b": 7.218, "c": 5.542}, "sites": [["Sr", "4a", 0.1265, 0.1138, 0], ["Zn", "4a", 0.0728, 0.6309, 0.013], ["O", "4a", 0.0185, 0.5996, 0.3608], ["O", "4a", 0.1132, 0.1506, 0.4434]], "relaxed_in": "r²SCAN", "starting_structure": "a calculated one from the Alexandria database"}, "values": {"largest_r_pm_per_V": 2.08, "largest_n3r_pm_per_V": 13.7, "largest_n3r_over_the_permittivity_along_the_field_pm_per_V": 1.33, "of_the_largest_r": {"light_polarised": "along c", "field": "along c", "electrons_part_pm_per_V": 0.01, "ions_part_pm_per_V": 2.06, "clamped_permittivity_along_the_field": 10.3, "vibrations_that_give_most": [{"frequency_cm-1": 268, "part_pm_per_V": 1.1, "kinetic_energy": "84% on O"}, {"frequency_cm-1": 71, "part_pm_per_V": 0.48, "kinetic_energy": "83% on Sr and 15% on O"}, {"frequency_cm-1": 151, "part_pm_per_V": 0.43, "kinetic_energy": "47% on Zn and 46% on Sr"}]}, "r_pm_per_V": {"r33": -2.08, "r13": 1.34, "r51": 1.03, "r23": 0.85, "r42": 0.82}, "electrons_parts_pm_per_V": {"r33": -0.01, "r13": 0.53, "r51": 0.56, "r23": 0.44, "r42": 0.45}, "ions_parts_pm_per_V": {"r33": -2.06, "r13": 0.81, "r51": 0.47, "r23": 0.41, "r42": 0.38}, "refractive_indices_for_light_polarised": {"along a": 1.934, "along b": 1.882, "along c": 1.877}}, "ground_state": {"method": "r²SCAN", "program": "dft", "energy_above_hull_meV_per_atom": 87, "magnetic_order": "none"}, "notes_on_the_results": {"notes": ["The electrons' response keeps r²SCAN's own gap, which is about 2.5 eV on its k-mesh, though a mesh can miss the band edges. The cell is clamped, as above its acoustic resonances, so the part that a piezoelectric strain adds is left out.", "The product n³r is largest for about the same light and field as r.", "The ratio of n³r to the clamped permittivity along the field is largest for about the same light and field as r.", "The remaining notes are on the crystal's structure and ground state.", "The crystal lies 87 meV per atom above another structure of this formula, a measured one (COD 1540012) in space group Pnma."]}, "run_times": {"this_property": ["r²SCAN DFPT Raman tensors and χ⁽²⁾ with their ground state (16 atoms, 4×4×4 k-mesh, 100-point k-mesh for the density and further k-points of its own for the field's response): 3.0 min on 16 vCPUs (AMD EPYC).", "r²SCAN DFPT Γ-point phonons, permittivity and Born charges with their ground state (16 atoms, 72 k-points, further k-points of its own for the field's response): 71 s on 16 vCPUs (AMD EPYC).", "Together these used 66 vCPU-minutes."]}}